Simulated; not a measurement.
{"formula": "Zn(NO3)2", "space_group": "R3", "property": "orbital make-up of the electronic states", "method": {"name": "r²SCAN+rVV10, with Löwdin's projections of the states", "program": "our DFT code", "known_error": "In our tests on 61 crystals, our DFT code and VASP agreed within 0.05 eV on a centre and 1 point on a share nine times in ten, but another choice of orbitals often changes a share by 10 to 60% of itself, and typically moves a centre by 0.1 eV, or by 0.3 for an early metal's d and 0.7 for a metal's p."}, "notes": ["Our DFT code projects the states on free atoms' orbitals, made orthogonal by Löwdin's method, and our own script averages over energy, so counts and shares are approximate.", "A shell's centre is the mean energy of the middle 80% of its filled states, over all its element's atoms, and its marks are the means around their 10% and 90% points. Its count includes its share of the bonds, so a formally empty shell has one too.", "What a shell has below the lowest energy that is counted, as in the 2s bands of N, O and F, is left out, so its count can be short.", "In our tests against measurement (in arXiv:1505.05245 and arXiv:2007.11150), r²SCAN put the d states of Zn and Cd 1.6 to 3.2 eV too high.", "Energies are from the valence-band top, and states are counted down to −12 eV, or −17 for Zn 3d. A shell may have gaps between its marks, so its centre is a mean and needn't be a level. Weight in a distant band can pull a mark far out, and the centre too.", "The shares of the highest filled and the lowest empty state are means over any states that are degenerate with them. Those within 0.3 eV can differ, since a flatter band nearby can outweigh that state.", "The rest of the states lies in shells that aren't named, such as most elements' outer s, or in no orbital, as between the atoms. Most metals' empty p shells aren't projected on, so their neighbours' counts and shares take in part of that weight.", "The remaining notes are on the crystal's structure and ground state.", "The gap of an oxide of Zn, Cd, In or tetravalent Sn in r²SCAN+rVV10 is often half the real one."], "caution": "The crystal's structure or ground state is in some doubt; see the notes after the results.", "structure": {"cell": {"a": 4.59, "c": 15.607}, "sites": [["Zn", "3a", 0, 0, 0], ["N", "3a", 0, 0, 0.251], ["N", "3a", 0, 0, 0.4169], ["O", "9b", 0.0621, 0.6703, 0.9181], ["O", "9b", 0.0622, 0.3916, 0.083]], "relaxed_in": "r²SCAN+rVV10", "starting_structure": "a calculated one from the Alexandria database"}, "values": {"filled_shells": {"Zn 3d": {"electrons_per_atom": 10.0, "centre_eV": -4.85, "lower_mark_eV": -5.6, "upper_mark_eV": -3.5}, "N 2p": {"electrons_per_atom": 1.8, "centre_eV": -8.22, "lower_mark_eV": -9.3, "upper_mark_eV": -6.9}, "O 2p": {"electrons_per_atom": 4.5, "centre_eV": -3.61, "lower_mark_eV": -8.9, "upper_mark_eV": -0.8}}, "shares_within_0.3_eV_of_the_valence_band_top_percent": {"O 2p": 96, "Zn 3d": 4}, "shares_within_0.3_eV_of_the_conduction_band_bottom_percent": {"O 2p": 45, "N 2p": 33, "Zn 3d": 1, "the rest": 21}, "shares_of_the_highest_filled_state_percent": {"O 2p": 96, "Zn 3d": 4}, "shares_of_the_lowest_empty_state_percent": {"O 2p": 46, "N 2p": 33, "Zn 3d": 1, "the rest": 21}}, "ground_state": {"method": "r²SCAN+rVV10", "program": "our DFT code", "energy_above_hull_meV_per_atom": 67, "magnetic_order": "none"}, "notes_on_the_results": {"notes": ["The remaining notes are on the crystal's structure and ground state.", "The crystal lies 67 meV per atom above another structure of this formula, one built by analogy with a form of CoN₂O₆, in space group R-3."]}, "run_times": {"this_property": ["Our DFT code, r²SCAN+rVV10 single point with density of states (9 atoms, 7×7×7 k-mesh, 15×15×15 k-mesh for the density of states): 12 s on 16 vCPUs (AMD EPYC)."]}}